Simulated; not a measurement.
{"material": "amorphous SiO₂/largely crystalline HfO₂ with an oxide layer of Pa, at 3.6×10¹⁴ cations/cm²", "family": "thinner and thicker dipole layers between amorphous silica and largely crystalline hafnia", "design": {"dopant": "Pa", "codopant": null, "share": 50, "cations": 4}, "added_cations_1e14_per_cm2": {"Pa": 3.63}, "method": "Learned potentials made this structure. NEP89 quenched the two films, and PET-MAD relaxed them, and then, with every mass set to 25 u, melted the middle of the stack at 5000 K, held it at 3200 K for 4.5 ps, cooled it to 1400 K in 9 ps and then to 100 K, and relaxed it. r²SCAN at 500 eV (PAW, Γ point, dipole correction) then relaxed it for up to 12 steps, towards 0.12 eV/Å. Atoms tagged 0 stayed where the potentials put them, and those tagged 2 moved as one body. The undoped stacks' and crystalline oxides' values were calculated beforehand in the DFT code, with the same PAW files. A threshold shift is the vacuum step of a blank, which is the same stack with a layer of HfO₂, less this stack's. The blank's layer has as many cations as this one. What HSE06 adds to the blank is taken from a blank with eight. No cell was tested for whether bonds still join the silica to the hafnia.", "check_against_measurements": "At this dose the method failed its check. With La, Al and Y, mean shifts from the blank were 0.165 V off, where predicting no shift gives 0.166, though the three came out in the measured order. From the stack with no layer, which wasn't the check's zero, they were 0.05 V off. The measured values were interpolated or scaled from other doses, and the other elements and quantities are unchecked at this one. No measured shift was compared for Pa.", "limits": "There is no silicon channel, gate metal or fixed charge, and the layer was put at the interface by hand. The potentials have no explicit long-range electrostatics. PET-MAD's energies favour large dipoles more than r²SCAN's do, so it probably exaggerates differences between layers. The slab's free faces can set its gap. The melt's height is fixed by an assumed volume for each oxide, which the added thickness mostly repeats.", "note": "This is one small glass. Its step scatters from glass to glass by 0.6 to 1.2 V, depending on the layer, so only the mean of many is a prediction. A state's shares are as the DFT code divides it among the atoms, and another division would give other shares.", "zero_of_the_shifts": "The blank only adds HfO₂ to HfO₂, which should shift nothing, yet its vacuum step lies 0.21 ± 0.05 V from that of the stack with no layer, for an unknown cause. So the zero of these shifts is unsure by about that much, and those from the blank were mostly more negative than the measured ones.", "threshold_shift_of_all_cells_V": {"mean": -0.233, "standard_error": 0.067, "cells": 126, "mean_from_the_stack_with_no_layer": -0.027}, "r2SCAN": {"vacuum_step_hafnia_less_silica_eV": -1.689, "slab_gap_eV": 3.049, "highest_filled_state_shares": {"O": 0.95, "Si": 0.04, "Hf": 0.01, "Pa": 0.01}, "lowest_empty_state_shares": {"O": 0.11, "Si": 0.0, "Hf": 0.01, "Pa": 0.88}, "threshold_shift_V": 0.607, "largest_force_left_eV_per_angstrom": 1.169, "dopants": {"Pa": {"effective_coordination_number": 3.89, "oxygen_bond_angstrom": 2.089, "share_of_its_oxygens_on_Si": 0.28, "share_of_its_oxygens_on_Hf": 0.67}}, "Si_O_Si_bridges": 42, "oxygens_on_one_Si": 14, "O_O_bonds": 0}, "structure_from_the_learned_potentials": {"cell_angstrom": [10.5, 10.5, 28.0], "elements": "O O Si Si Si Si O Si O O O Si O O O O O O O O Si Si Si Si O O O O O O O Si O O O O O O Si O Si O O O Si Si Si Si O O Si Si Si O O O Si O O O O O O Si Si Si O O O O O O Hf O O O Hf O Hf O O Hf Hf O Hf O O O O Hf O Hf Hf O O O O O O O O O O O O O O O O Hf O O Hf Hf O Hf O O O O Hf Hf Hf O Hf Hf Hf Hf O O O O O O Hf O O O O Hf Hf O O Hf O O O O O Pa Pa O O Pa O Pa O O", "tags": "01000011111001110101001001000010001001101101101111101111101100010011000011211122222122212221112211222121211111121222211212121221121122211211212111111111111111", "positions_angstrom": [[1.488, 1.186, 6.826], [5.384, 9.882, 9.954], [5.208, 3.607, 6.17], [2.001, 6.512, 8.391], [0.108, 1.765, 7.521], [2.524, 10.424, 6.6], [1.466, 2.068, 11.358], [9.272, 4.591, 17.933], [3.758, 3.428, 11.467], [0.99, 7.688, 14.933], [6.696, 2.122, 11.955], [10.142, 4.735, 7.82], [2.964, 9.984, 8.119], [9.224, 2.065, 11.026], [9.349, 8.498, 12.561], [5.996, 0.824, 14.195], [0.076, 7.246, 5.027], [6.682, 8.027, 12.538], [6.92, 10.474, 6.039], [2.778, 9.415, 15.597], [5.449, 0.636, 6.373], [6.545, 5.991, 6.312], [4.18, 4.987, 11.49], [3.738, 6.014, 6.035], [5.057, 3.62, 7.787], [6.674, 3.703, 9.709], [7.717, 6.801, 5.556], [5.443, 2.107, 5.693], [2.614, 6.814, 5.202], [1.752, 9.341, 5.668], [2.049, 7.148, 9.846], [5.653, 4.68, 8.85], [9.348, 0.839, 7.011], [1.266, 7.563, 7.395], [7.38, 1.276, 9.614], [9.539, 5.99, 7.0], [3.376, 6.123, 7.62], [1.352, 7.981, 12.172], [0.127, 1.397, 10.688], [9.103, 8.836, 6.142], [4.065, 2.432, 16.089], [0.331, 1.562, 9.084], [10.342, 3.314, 7.04], [9.633, 6.223, 17.135], [7.643, 2.682, 10.679], [9.23, 7.217, 5.956], [0.267, 9.28, 12.378], [8.04, 8.09, 11.664], [4.648, 5.348, 9.954], [9.251, 4.676, 9.19], [3.088, 1.976, 11.296], [4.172, 0.146, 8.998], [1.524, 6.586, 11.278], [5.507, 8.534, 15.009], [8.261, 4.206, 11.512], [0.152, 5.728, 11.231], [9.115, 5.31, 10.708], [7.96, 9.428, 8.236], [3.505, 1.326, 9.842], [7.719, 9.446, 10.805], [6.523, 4.466, 5.744], [3.907, 4.44, 5.607], [3.986, 0.092, 5.853], [7.108, 10.208, 9.497], [1.427, 7.761, 5.778], [8.323, 10.082, 6.809], [5.334, 5.274, 12.605], [2.797, 5.797, 11.881], [5.176, 6.732, 5.845], [1.083, 5.178, 8.431], [6.45, 5.825, 7.962], [5.37, 0.556, 7.992], [7.581, 6.777, 18.806], [9.067, 8.162, 19.174], [7.465, 4.23, 21.151], [3.599, 3.462, 17.313], [7.139, 1.635, 18.865], [0.444, 8.967, 17.696], [7.465, 8.011, 22.53], [0.47, 6.764, 20.949], [3.965, 4.236, 21.161], [5.716, 5.346, 21.434], [3.963, 8.014, 22.536], [10.468, 0.801, 16.815], [5.715, 0.102, 21.443], [0.465, 4.235, 21.16], [9.215, 1.465, 22.923], [5.63, 3.067, 18.837], [2.214, 1.47, 22.93], [3.965, 2.766, 22.554], [5.715, 1.467, 22.92], [0.088, 1.951, 18.41], [8.872, 9.557, 17.66], [9.325, 5.521, 19.351], [2.215, 9.162, 22.967], [2.215, 3.914, 22.973], [2.637, 4.923, 19.38], [0.198, 10.302, 11.126], [9.211, 3.91, 22.972], [0.468, 9.489, 21.15], [3.957, 1.517, 20.967], [5.688, 5.904, 19.174], [2.214, 6.72, 22.914], [3.797, 1.029, 12.387], [7.464, 1.512, 20.965], [8.738, 3.053, 18.546], [0.211, 3.857, 17.534], [9.122, 0.515, 19.203], [7.944, 6.532, 14.328], [5.695, 4.552, 17.216], [5.683, 2.783, 16.066], [3.953, 6.765, 20.95], [9.658, 6.829, 15.232], [0.467, 8.012, 22.535], [5.717, 9.158, 22.962], [2.215, 0.108, 21.448], [7.465, 9.485, 21.144], [2.168, 7.924, 19.502], [5.801, 0.243, 19.322], [3.963, 9.489, 21.15], [2.777, 8.252, 14.042], [0.465, 2.765, 22.555], [3.526, 3.068, 19.29], [9.216, 6.715, 22.902], [0.788, 9.686, 15.798], [9.215, 5.346, 21.434], [2.215, 5.352, 21.439], [3.599, 6.807, 18.758], [4.228, 5.876, 16.992], [5.718, 3.912, 22.973], [7.143, 8.287, 17.541], [2.023, 1.878, 18.958], [5.713, 6.718, 22.901], [0.467, 1.517, 20.968], [7.465, 2.763, 22.551], [7.631, 5.047, 17.565], [9.32, 8.848, 15.753], [9.214, 9.155, 22.96], [0.852, 9.971, 13.7], [5.969, 6.759, 14.077], [9.216, 0.102, 21.443], [7.348, 0.467, 17.172], [7.463, 6.758, 20.946], [0.459, 7.296, 18.79], [8.35, 6.774, 10.775], [3.998, 0.923, 16.595], [0.535, 5.2, 14.932], [6.004, 5.073, 15.226], [8.23, 3.187, 14.513], [6.524, 3.252, 13.878], [5.417, 9.757, 16.837], [4.062, 8.854, 12.606], [1.83, 6.48, 17.434], [5.522, 10.275, 12.575], [4.44, 8.503, 18.01], [2.33, 5.201, 15.811], [3.604, 6.532, 14.489], [3.286, 3.204, 14.903]]}, "structure_after_r2SCAN": {"cell_angstrom": [10.5, 10.5, 28.0], "elements": "O O Si Si Si Si O Si O O O Si O O O O O O O O Si Si Si Si O O O O O O O Si O O O O O O Si O Si O O O Si Si Si Si O O Si Si Si O O O Si O O O O O O Si Si Si O O O O O O Hf O O O Hf O Hf O O Hf Hf O Hf O O O O Hf O Hf Hf O O O O O O O O O O O O O O O O Hf O O Hf Hf O Hf O O O O Hf Hf Hf O Hf Hf Hf Hf O O O O O O Hf O O O O Hf Hf O O Hf O O O O O Pa Pa O O Pa O Pa O O", "tags": "01000011111001110101001001000010001001101101101111101111101100010011000011211122222122212221112211222121211111121222211212121221121122211211212111111111111111", "positions_angstrom": [[1.488, 1.186, 6.826], [5.352, 9.826, 9.924], [5.208, 3.607, 6.17], [2.001, 6.512, 8.391], [0.108, 1.765, 7.521], [2.524, 10.424, 6.6], [1.419, 1.876, 11.432], [8.872, 3.898, 17.484], [3.628, 3.326, 11.422], [0.831, 7.174, 14.644], [6.579, 2.402, 11.873], [10.142, 4.735, 7.82], [2.964, 9.984, 8.119], [9.171, 1.982, 11.033], [9.301, 8.284, 12.463], [6.616, 0.559, 13.7], [0.076, 7.246, 5.027], [6.654, 7.859, 12.581], [6.92, 10.474, 6.039], [2.512, 8.749, 15.777], [5.449, 0.636, 6.373], [6.545, 5.991, 6.312], [4.066, 4.85, 11.393], [3.738, 6.014, 6.035], [5.057, 3.62, 7.787], [6.756, 3.748, 9.636], [7.717, 6.801, 5.556], [5.443, 2.107, 5.693], [2.614, 6.814, 5.202], [1.752, 9.341, 5.668], [2.037, 7.17, 9.827], [5.653, 4.68, 8.85], [9.348, 0.839, 7.011], [1.266, 7.563, 7.395], [7.311, 1.226, 9.656], [9.539, 5.99, 7.0], [3.376, 6.123, 7.62], [1.315, 7.899, 12.106], [0.082, 1.296, 10.69], [9.103, 8.836, 6.142], [3.793, 1.962, 15.352], [0.302, 1.543, 9.096], [10.342, 3.314, 7.04], [9.244, 5.489, 16.667], [7.62, 2.661, 10.597], [9.23, 7.217, 5.956], [0.19, 9.13, 12.329], [7.948, 7.966, 11.611], [4.577, 5.268, 9.903], [9.241, 4.618, 9.172], [3.05, 1.828, 11.382], [4.172, 0.146, 8.998], [1.47, 6.537, 11.2], [5.074, 8.271, 14.728], [8.31, 4.143, 11.54], [0.077, 5.731, 11.175], [9.068, 5.273, 10.663], [7.96, 9.428, 8.236], [3.481, 1.255, 9.903], [7.617, 9.338, 10.806], [6.523, 4.466, 5.744], [3.907, 4.44, 5.607], [3.986, 0.092, 5.853], [7.045, 10.148, 9.506], [1.427, 7.761, 5.778], [8.323, 10.082, 6.809], [5.264, 5.164, 12.435], [2.698, 5.678, 11.77], [5.176, 6.732, 5.845], [1.083, 5.178, 8.431], [6.45, 5.825, 7.962], [5.37, 0.556, 7.992], [7.13, 6.091, 18.42], [8.612, 7.437, 18.779], [7.013, 3.485, 20.735], [3.318, 2.69, 16.807], [6.799, 0.979, 18.483], [0.012, 8.316, 17.49], [7.013, 7.266, 22.114], [0.018, 6.02, 20.532], [3.513, 3.491, 20.744], [5.264, 4.602, 21.018], [3.511, 7.269, 22.12], [10.019, 0.135, 16.534], [5.263, -0.642, 21.026], [0.013, 3.49, 20.744], [8.763, 0.72, 22.507], [5.266, 2.336, 18.364], [1.762, 0.725, 22.514], [3.513, 2.021, 22.138], [5.263, 0.722, 22.504], [-0.314, 1.274, 18.098], [8.436, 8.857, 17.288], [8.936, 4.832, 18.928], [1.763, 8.417, 22.551], [1.763, 3.17, 22.557], [2.203, 4.144, 18.946], [0.088, 10.191, 11.113], [8.759, 3.166, 22.556], [0.016, 8.744, 20.734], [3.505, 0.772, 20.551], [5.231, 5.149, 18.792], [1.762, 5.975, 22.498], [3.822, 0.925, 12.462], [7.012, 0.768, 20.549], [8.318, 2.352, 18.179], [-0.17, 3.142, 17.225], [8.676, -0.199, 18.844], [7.8, 5.799, 13.815], [5.309, 3.93, 16.832], [5.345, 2.506, 15.264], [3.501, 6.02, 20.534], [9.446, 6.22, 14.815], [0.015, 7.267, 22.119], [5.265, 8.413, 22.546], [1.763, -0.637, 21.032], [7.013, 8.74, 20.728], [1.716, 7.187, 19.166], [5.281, -0.412, 18.853], [3.511, 8.744, 20.734], [2.712, 7.898, 13.987], [0.013, 2.02, 22.139], [3.141, 2.343, 18.8], [8.764, 5.97, 22.486], [0.509, 9.06, 15.669], [8.763, 4.601, 21.018], [1.763, 4.607, 21.023], [3.136, 6.074, 18.399], [3.777, 5.169, 16.639], [5.266, 3.167, 22.557], [6.71, 7.619, 17.132], [1.67, 1.119, 18.502], [5.261, 5.973, 22.485], [0.015, 0.772, 20.552], [7.013, 2.018, 22.135], [7.217, 4.359, 17.304], [9.038, 8.177, 15.436], [8.762, 8.411, 22.544], [0.731, 9.718, 13.716], [5.779, 6.435, 13.893], [8.764, -0.643, 21.027], [6.895, -0.219, 16.837], [7.011, 6.014, 20.53], [0.014, 6.558, 18.427], [8.216, 6.676, 10.668], [3.959, 0.375, 15.544], [0.272, 4.679, 14.414], [5.901, 4.892, 15.122], [8.376, 3.138, 15.037], [7.067, 3.233, 13.741], [4.906, 9.16, 16.757], [3.847, 8.661, 12.486], [1.397, 5.794, 17.068], [5.395, 9.934, 12.728], [4.142, 7.726, 17.891], [2.023, 4.682, 15.365], [3.458, 6.137, 14.278], [2.773, 2.836, 14.42]]}, "run_times": ["melt and quench of 2 cells with the learned potential PET-MAD, 64 runs (158 atoms): 2,570 to 5,644 s each on 4 vCPUs (AMD EPYC, Intel Xeon).", "r²SCAN relaxation, 128 runs (158 atoms): 248 to 4,506 s each on 16 vCPUs (AMD EPYC, Intel Xeon).", "HSE06 single point, 4 runs (158 atoms): 393 to 903 s each on 16 vCPUs (AMD EPYC, Intel Xeon)."]}